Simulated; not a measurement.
{"formula": "Ca3MgO4", "space_group": "P4/mmm", "property": "orbital make-up of the electronic states", "method": {"name": "r²SCAN, with Löwdin's projections of the states", "program": "our DFT code", "known_error": "In our tests on 61 crystals, our DFT code and VASP agreed within 0.05 eV on a centre and 1 point on a share nine times in ten, but another choice of orbitals often changes a share by 10 to 60% of itself, and typically moves a centre by 0.1 eV, or by 0.3 for an early metal's d and 0.7 for a metal's p."}, "notes": ["Our DFT code projects the states on free atoms' orbitals, made orthogonal by Löwdin's method, and our own script averages over energy, so counts and shares are approximate.", "A shell's centre is the mean energy of the middle 80% of its filled states, over all its element's atoms, and its marks are the means around their 10% and 90% points. Its count includes its share of the bonds, so a formally empty shell has one too.", "What a shell has below the lowest energy that is counted, as in the 2s bands of N, O and F, is left out, so its count can be short.", "Energies are from the valence-band top, and states are counted down to −12 eV. A shell may have gaps between its marks, so its centre is a mean and needn't be a level. Weight in a distant band can pull a mark far out, and the centre too.", "The shares of the highest filled and the lowest empty state are means over any states that are degenerate with them. Those within 0.3 eV can differ, since a flatter band nearby can outweigh that state.", "The rest of the states lies in shells that aren't named, such as most elements' outer s, or in no orbital, as between the atoms. Most metals' empty p shells aren't projected on, so their neighbours' counts and shares take in part of that weight.", "The empty d shell of Ca is projected on for the shares, and not for the counts.", "The d shell of Ca is wide enough to take in part of the neighbours' states, so its weight in the filled states can be too high.", "The remaining notes are on the crystal's structure and ground state.", "The gap in r²SCAN is typically 20 to 30% too narrow, by our tests."], "structure": {"cell": {"a": 3.323, "c": 9.293}, "sites": [["Ca", "1a", 0, 0, 0], ["Ca", "2h", 0.5, 0.5, 0.2602], ["Mg", "1b", 0, 0, 0.5], ["O", "1c", 0.5, 0.5, 0], ["O", "1d", 0.5, 0.5, 0.5], ["O", "2g", 0, 0, 0.2668]], "relaxed_in": "r²SCAN", "starting_structure": "a calculated one from the Alexandria database"}, "values": {"filled_shells": {"O 2p": {"electrons_per_atom": 5.4, "centre_eV": -1.23, "lower_mark_eV": -2.4, "upper_mark_eV": -0.5}}, "shares_within_0.3_eV_of_the_valence_band_top_percent": {"O 2p": 95, "Ca 3d": 3, "the rest": 2}, "shares_within_0.3_eV_of_the_conduction_band_bottom_percent": {"Ca 3d": 97, "O 2p": 2, "the rest": 1}, "shares_of_the_highest_filled_state_percent": {"O 2p": 98, "the rest": 2}, "shares_of_the_lowest_empty_state_percent": {"Ca 3d": 99, "the rest": 1}}, "ground_state": {"method": "r²SCAN", "program": "our DFT code", "energy_above_hull_meV_per_atom": 90, "magnetic_order": "none"}, "run_times": {"this_property": ["Our DFT code, r²SCAN single point with density of states, 2 runs (8 atoms, 192 k-points, 1,734-point k-mesh for the density of states): 18 to 20 s each on 4 vCPUs (AMD EPYC).", "Of these, the runs added for the analysis of the shells (methods run: r²SCAN) used 72 vCPU-seconds.", "Of these, the runs added for the analysis of the band edges (methods run: r²SCAN) used 80 vCPU-seconds.", "A calculation may also rest on runs that weren't added for it."]}}